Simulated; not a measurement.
{"material": "In₂Se₃-oct on TeO₂", "family": "stacked monolayers of unlike semiconductors", "design": {"first": "TeO2", "second": "In2Se3-oct"}, "what": "The band offsets of one monolayer on another. The barrier for an electron is the second sheet's conduction edge less the first's, and for a hole the first's valence edge less the second's. Where a sheet's two faces are of different elements, the one named last faces the other sheet. A polar sheet's free structure may be given either way up. No sheet's stability was tested. Structures are Cartesian, in Å.", "method": "Each free sheet is relaxed in r²SCAN+rVV10 within its structure type, after a rough relaxation in PBEsol. Its band edges against the vacuum are HSE06's, with r²SCAN's shift by spin–orbit coupling. A slightly strained common cell, relaxed in r²SCAN+rVV10, adds the dipole that joining makes. It stands for a twisted or incommensurate stack, on which the spacing and binding depend. The sheets' mixing of states and screening of each other are left out, as are excitons, and an alloy is one ordered cell. All is in VASP, without spin polarisation.", "check_against_measurements": {"summary": "No barrier for electrons was scored against a measurement in this family. Five between dichalcogenides of Mo, W or Pt were missed by 0.07 eV on average (Baranowski 2017, Li 2021, Catanzaro 2023, Zhao 2024, Zhang 2025). The one that was found for another sheet, from MoS₂ into BN, is converted from two measurements for holes that disagree (Xing 2020, Huberich 2026), and the calculation is 1.3 eV under their mean. The barrier for holes failed its check, mostly through doubtful measurements that it missed by up to 2.8 eV, as from WSe₂ into SnS₂ (Zribi 2019). It was 0.4 to 0.5 eV too small into BN from three dichalcogenides (Ulstrup 2019, Sushko 2020, Magorrian 2022), and 0.4 too large from MoSe₂ into PbI₂ (Xiao 2020). From WS₂ into GaS it is 0.97 eV, against 0.58 for stoichiometric GaS and 0.92 for a sulphur-poor film (Lu 2021). The least change below is a guess from those misses. No binding energy was checked.", "properties": {"barrier for electrons": {"bar": "unchecked", "least_change_taken_as_resolved": "0.6 eV"}}, "failed": {"barrier for holes": "an error in a change of 1.12 eV, against a bar of 0.35 and 1.07 for predicting no change, mostly through three doubtful measurements among nine"}}, "caution": "Some of these results are doubtful; see the notes after them.", "first": {"name": "TeO2", "formula": "TeO2", "structure_type": "as in tellurite", "edges_against_the_facing_vacuum_eV": {"r2SCAN": {"valence": -6.157, "conduction": -3.107}, "HSE06": {"valence": -6.6, "conduction": -2.851}, "HSE06_with_spin_orbit_shift": {"valence": -6.601, "conduction": -2.936}}, "edges_in_this_cell's_zone": ["Γ", "Γ"], "gap_eV": 3.665, "least_direct_gap_eV": 3.665, "vacuum_rise_from_far_to_facing_side_eV": -0.0, "before_relaxing": {"symbols": ["Te", "Te", "O", "O", "O", "O", "O", "O", "Te", "Te", "O", "O"], "cell": [[5.464, 0.0, 0.0], [0.0, 5.607, 0.0], [0.0, 0.0, 18.18818]], "positions": [[5.324668, 4.923507, 10.516627], [0.139332, 0.683493, 7.671553], [4.715432, 4.608954, 8.769145], [4.250992, 3.285702, 11.18818], [0.748568, 0.998046, 9.419035], [3.945008, 0.482202, 11.18818], [1.518992, 5.124798, 7.0], [1.213008, 2.321298, 7.0], [2.871332, 2.120007, 10.516627], [2.592668, 3.486993, 7.671553], [1.983432, 3.801546, 9.419035], [3.480568, 1.805454, 8.769145]]}, "relaxed": {"symbols": ["Te", "Te", "O", "O", "O", "O", "O", "O", "Te", "Te", "O", "O"], "cell": [[5.192909, 0.0, 0.0], [0.0, 5.571095, 0.0], [0.0, 0.0, 17.974703]], "positions": [[5.083525, 4.874988, 10.424034], [0.109384, 0.696107, 7.550669], [4.474066, 4.613458, 8.643875], [4.180796, 3.175455, 10.974703], [0.718843, 0.957636, 9.330829], [3.608567, 0.389907, 10.974703], [1.584341, 5.181187, 7.0], [1.012113, 2.39564, 7.0], [2.705839, 2.08944, 10.424034], [2.48707, 3.481654, 7.550669], [1.877612, 3.743184, 9.330829], [3.315297, 1.827911, 8.643875]]}}, "second": {"name": "In2Se3-oct", "formula": "In2Se3", "structure_type": "the polar α form, whose octahedral In is nearer the other sheet for oct, and whose tetrahedral In for tet", "edges_against_the_facing_vacuum_eV": {"r2SCAN": {"valence": -6.705, "conduction": -5.499}, "HSE06": {"valence": -6.989, "conduction": -5.432}, "HSE06_with_spin_orbit_shift": {"valence": -6.934, "conduction": -5.43}}, "edges_in_this_cell's_zone": ["Γ", "Γ"], "gap_eV": 1.504, "least_direct_gap_eV": 1.504, "vacuum_rise_from_far_to_facing_side_eV": 1.433, "before_relaxing": {"symbols": ["Se", "In", "Se", "In", "Se"], "cell": [[4.0348, 0.0, 0.0], [-2.0174, 3.494239, 0.0], [0.0, 0.0, 20.217328]], "positions": [[0.0, 0.0, 7.0], [0.0, 2.329493, 8.199109], [0.0, 2.329493, 10.819109], [2.0174, 1.164746, 12.018218], [0.0, 0.0, 13.217328]]}, "relaxed": {"symbols": ["Se", "In", "Se", "In", "Se"], "cell": [[4.032916, 0.0, 0.0], [-2.016458, 3.492607, 0.0], [0.0, 0.0, 20.744168]], "positions": [[0.0, 0.0, 7.0], [-0.0, 2.328405, 8.237844], [-0.0, 2.328405, 10.748834], [2.016458, 1.164202, 12.42927], [0.0, 0.0, 13.744168]]}}, "alignment": "type II, with electrons in In₂Se₃-oct and holes in TeO₂, 1.24 eV apart", "barriers_from_first_into_second_eV": {"electron": -2.43, "hole": 0.269}, "stack": {"principal_strains": [[0.0134, -0.0254], [0.0275, -0.0129]], "spacing_A": 3.155, "rigid_binding_meV_per_A2": 13.48, "rise_of_second_sheet_by_the_dipole_eV": 0.064, "before_relaxing": {"symbols": ["Te", "Te", "O", "O", "O", "O", "O", "O", "Te", "Te", "O", "O", "Te", "Te", "O", "O", "O", "O", "O", "O", "Te", "Te", "O", "O", "Te", "Te", "O", "O", "O", "O", "O", "O", "Te", "Te", "O", "O", "Te", "Te", "O", "O", "O", "O", "O", "O", "Te", "Te", "O", "O", "Te", "Te", "O", "O", "O", "O", "O", "O", "Te", "Te", "O", "O", "Te", "Te", "O", "O", "O", "O", "O", "O", "Te", "Te", "O", "O", "Se", "In", "Se", "In", "Se", "Se", "In", "Se", "In", "Se", "Se", "In", "Se", "In", "Se", "Se", "In", "Se", "In", "Se", "Se", "In", "Se", "In", "Se", "Se", "In", "Se", "In", "Se", "Se", "In", "Se", "In", "Se", "Se", "In", "Se", "In", "Se", "Se", "In", "Se", "In", "Se", "Se", "In", "Se", "In", "Se", "Se", "In", "Se", "In", "Se", "Se", "In", "Se", "In", "Se"], "cell": [[11.94324, 0.0, 0.0], [3.959741, 14.3543, 0.0], [0.0, 0.0, 27.706871]], "positions": [[9.047321, 5.433016, 10.424034], [11.496697, 11.313668, 7.550669], [9.467084, 5.938411, 8.643875], [9.042291, 7.308558, 10.974703], [11.076933, 10.808273, 9.330829], [8.223123, 9.964569, 10.974703], [12.320895, 6.782116, 7.0], [11.501727, 9.438125, 7.0], [9.841737, 8.920804, 10.424034], [10.70228, 7.82588, 7.550669], [11.371895, 7.882042, 9.330829], [9.172123, 8.864641, 8.643875], [4.406284, 3.040632, 10.424034], [6.85566, 8.921285, 7.550669], [4.826047, 3.546028, 8.643875], [4.401254, 4.916175, 10.974703], [6.435896, 8.41589, 9.330829], [3.582086, 7.572186, 10.974703], [7.679858, 4.389732, 7.0], [6.86069, 7.045742, 7.0], [5.2007, 6.528421, 10.424034], [6.061244, 5.433497, 7.550669], [6.730858, 5.489659, 9.330829], [4.531086, 6.472258, 8.643875], [11.027191, 12.610166, 10.424034], [9.516826, 4.136518, 7.550669], [11.446954, 13.115561, 8.643875], [7.06242, 0.131408, 10.974703], [9.097063, 3.631123, 9.330829], [6.243253, 2.787419, 10.974703], [14.300765, 13.959266, 7.0], [9.521857, 2.260975, 7.0], [7.861866, 1.743654, 10.424034], [8.72241, 0.64873, 7.550669], [9.392025, 0.704892, 9.330829], [7.192252, 1.687491, 8.643875], [11.708487, 0.648249, 10.424034], [2.214623, 6.528901, 7.550669], [12.128251, 1.153644, 8.643875], [11.703457, 2.523792, 10.974703], [1.794859, 6.023507, 9.330829], [10.884289, 5.179802, 10.974703], [3.038822, 1.997349, 7.0], [2.219653, 4.653359, 7.0], [12.502903, 4.136037, 10.424034], [1.420207, 3.041114, 7.550669], [2.089821, 3.097276, 9.330829], [11.833289, 4.079874, 8.643875], [6.386154, 10.217782, 10.424034], [4.87579, 1.744134, 7.550669], [6.805917, 10.723178, 8.643875], [6.381124, 12.093325, 10.974703], [4.456026, 1.23874, 9.330829], [1.602216, 0.395036, 10.974703], [9.659729, 11.566883, 7.0], [8.840561, 14.222892, 7.0], [7.18057, 13.705571, 10.424034], [8.041114, 12.610647, 7.550669], [8.710728, 12.666809, 9.330829], [6.510956, 13.649408, 8.643875], [13.688358, 7.825399, 10.424034], [4.194493, 13.706051, 7.550669], [14.108121, 8.330794, 8.643875], [13.683327, 9.700942, 10.974703], [3.77473, 13.200657, 9.330829], [12.86416, 12.356952, 10.974703], [5.018692, 9.174499, 7.0], [4.199524, 11.830509, 7.0], [14.482774, 11.313187, 10.424034], [3.400077, 10.218264, 7.550669], [4.069691, 10.274426, 9.330829], [13.81316, 11.257025, 8.643875], [6.265615, 10.935725, 20.706871], [8.257934, 9.739533, 19.469027], [8.257934, 9.739533, 16.958037], [6.269172, 8.543342, 15.277601], [6.265615, 10.935725, 13.962703], [10.246696, 10.935725, 20.706871], [12.239014, 9.739533, 19.469027], [12.239014, 9.739533, 16.958037], [10.250252, 8.543342, 15.277601], [10.246696, 10.935725, 13.962703], [14.227776, 10.935725, 20.706871], [4.276854, 9.739533, 19.469027], [4.276854, 9.739533, 16.958037], [14.231332, 8.543342, 15.277601], [14.227776, 10.935725, 13.962703], [4.28041, 7.34715, 20.706871], [6.272729, 6.150958, 19.469027], [6.272729, 6.150958, 16.958037], [4.283967, 4.954767, 15.277601], [4.28041, 7.34715, 13.962703], [8.26149, 7.34715, 20.706871], [10.253809, 6.150958, 19.469027], [10.253809, 6.150958, 16.958037], [8.265047, 4.954767, 15.277601], [8.26149, 7.34715, 13.962703], [12.24257, 7.34715, 20.706871], [2.291649, 6.150958, 19.469027], [2.291649, 6.150958, 16.958037], [12.246127, 4.954767, 15.277601], [12.24257, 7.34715, 13.962703], [2.295205, 3.758575, 20.706871], [4.287524, 2.562383, 19.469027], [4.287524, 2.562383, 16.958037], [2.298761, 1.366192, 15.277601], [2.295205, 3.758575, 13.962703], [6.276285, 3.758575, 20.706871], [8.268604, 2.562383, 19.469027], [8.268604, 2.562383, 16.958037], [6.279842, 1.366192, 15.277601], [6.276285, 3.758575, 13.962703], [10.257365, 3.758575, 20.706871], [12.249684, 2.562383, 19.469027], [12.249684, 2.562383, 16.958037], [10.260922, 1.366192, 15.277601], [10.257365, 3.758575, 13.962703], [0.31, 0.17, 20.706871], [6.262059, 13.328108, 19.469027], [6.262059, 13.328108, 16.958037], [4.273297, 12.131917, 15.277601], [0.31, 0.17, 13.962703], [4.29108, 0.17, 20.706871], [10.243139, 13.328108, 19.469027], [10.243139, 13.328108, 16.958037], [8.254377, 12.131917, 15.277601], [4.29108, 0.17, 13.962703], [8.27216, 0.17, 20.706871], [14.224219, 13.328108, 19.469027], [14.224219, 13.328108, 16.958037], [12.235457, 12.131917, 15.277601], [8.27216, 0.17, 13.962703]]}, "relaxed": {"symbols": ["Te", "Te", "O", "O", "O", "O", "O", "O", "Te", "Te", "O", "O", "Te", "Te", "O", "O", "O", "O", "O", "O", "Te", "Te", "O", "O", "Te", "Te", "O", "O", "O", "O", "O", "O", "Te", "Te", "O", "O", "Te", "Te", "O", "O", "O", "O", "O", "O", "Te", "Te", "O", "O", "Te", "Te", "O", "O", "O", "O", "O", "O", "Te", "Te", "O", "O", "Te", "Te", "O", "O", "O", "O", "O", "O", "Te", "Te", "O", "O", "Se", "In", "Se", "In", "Se", "Se", "In", "Se", "In", "Se", "Se", "In", "Se", "In", "Se", "Se", "In", "Se", "In", "Se", "Se", "In", "Se", "In", "Se", "Se", "In", "Se", "In", "Se", "Se", "In", "Se", "In", "Se", "Se", "In", "Se", "In", "Se", "Se", "In", "Se", "In", "Se", "Se", "In", "Se", "In", "Se", "Se", "In", "Se", "In", "Se", "Se", "In", "Se", "In", "Se"], "cell": [[11.94324, 0.0, 0.0], [3.959741, 14.3543, 0.0], [0.0, 0.0, 27.884878]], "positions": [[9.058331, 5.414073, 10.480536], [11.489966, 11.329357, 7.565865], [9.432993, 5.960648, 8.695505], [9.041709, 7.319713, 11.008058], [11.109244, 10.774753, 9.345692], [8.216682, 9.98221, 11.011477], [12.325485, 6.760858, 7.032602], [11.506091, 9.424528, 7.002408], [9.848153, 8.956379, 10.44223], [10.700168, 7.79452, 7.595753], [11.36387, 7.871044, 9.372955], [9.185798, 8.881618, 8.661774], [4.412428, 3.021664, 10.482163], [6.845141, 8.938934, 7.568304], [4.787479, 3.575241, 8.699661], [4.394449, 4.928322, 11.039917], [6.470657, 8.383204, 9.346855], [3.573478, 7.600172, 10.971949], [7.690448, 4.369842, 7.037366], [6.863319, 7.033902, 7.003426], [5.202272, 6.561277, 10.447308], [6.062064, 5.401919, 7.600798], [6.724175, 5.47524, 9.378964], [4.547602, 6.47966, 8.663908], [11.030038, 12.592198, 10.480048], [9.508946, 4.151487, 7.566089], [11.416728, 13.137964, 8.696373], [7.036219, 0.143781, 11.011828], [9.13078, 3.59837, 9.347637], [6.237372, 2.801498, 10.985485], [14.306489, 13.939248, 7.036808], [9.526394, 2.247209, 7.004732], [7.865235, 1.771325, 10.442134], [8.719176, 0.616155, 7.595893], [9.380069, 0.690823, 9.375041], [7.207038, 1.700816, 8.659424], [11.721399, 0.631768, 10.482177], [2.203675, 6.545435, 7.557649], [12.094191, 1.183632, 8.697927], [11.703782, 2.536578, 11.040973], [1.830422, 5.990457, 9.335972], [10.883941, 5.210066, 10.994372], [3.045888, 1.977971, 7.03609], [2.221049, 4.639945, 7.0], [12.50817, 4.169565, 10.448515], [1.418333, 3.008723, 7.599379], [2.082015, 3.083679, 9.37768], [11.847138, 4.090277, 8.666937], [6.395305, 10.201951, 10.485507], [4.865479, 1.763298, 7.564764], [6.773832, 10.749027, 8.700293], [6.370273, 12.111738, 11.0206], [4.487928, 1.208838, 9.343893], [1.605528, 0.424761, 10.989055], [9.671487, 11.547563, 7.034546], [8.844957, 14.212832, 7.002491], [7.184762, 13.740566, 10.436941], [8.041964, 12.578463, 7.594106], [8.704252, 12.650189, 9.370905], [6.526041, 13.658616, 8.654054], [13.690969, 7.804901, 10.466929], [4.183991, 13.723937, 7.564376], [14.06927, 8.357585, 8.683647], [13.670368, 9.707, 11.023192], [3.811304, 13.170607, 9.343867], [12.851758, 12.377718, 11.009198], [5.025218, 9.155041, 7.037114], [4.202903, 11.820342, 7.002333], [14.48062, 11.343575, 10.448707], [3.398952, 10.187678, 7.597824], [4.057954, 10.259782, 9.375589], [13.823313, 11.271602, 8.666256], [6.265603, 10.949572, 20.880619], [8.258854, 9.718395, 19.661007], [8.262262, 9.750281, 17.145725], [6.270829, 8.551652, 15.48402], [6.263253, 10.911986, 14.179648], [10.249858, 10.951047, 20.881191], [12.237561, 9.717177, 19.652819], [12.238828, 9.744259, 17.135575], [10.244279, 8.559251, 15.464353], [10.250204, 10.928674, 14.150093], [14.225514, 10.946766, 20.88339], [4.274116, 9.71393, 19.661859], [4.276681, 9.743821, 17.150457], [14.232811, 8.558382, 15.463317], [14.235094, 10.929553, 14.171335], [4.277365, 7.358539, 20.883614], [6.271055, 6.125627, 19.664683], [6.275854, 6.15493, 17.156414], [4.287864, 4.971574, 15.462579], [4.288881, 7.33469, 14.175265], [8.263023, 7.361791, 20.883366], [10.25377, 6.13045, 19.65997], [10.25794, 6.159011, 17.143352], [8.266161, 4.968784, 15.476191], [8.250884, 7.335611, 14.173691], [12.244826, 7.362625, 20.880733], [2.289481, 6.128911, 19.652412], [2.290901, 6.154236, 17.13539], [12.238646, 4.970114, 15.458154], [12.239753, 7.33991, 14.150631], [2.296681, 3.773314, 20.880076], [4.28553, 2.540125, 19.652994], [4.287896, 2.566168, 17.136031], [2.295873, 1.386643, 15.457985], [2.292252, 3.748555, 14.148899], [6.273729, 3.768284, 20.884878], [8.265468, 2.537894, 19.662052], [8.270233, 2.567597, 17.150216], [6.286961, 1.389467, 15.457748], [6.277935, 3.758873, 14.165388], [10.257802, 3.772179, 20.880985], [12.249095, 2.54171, 19.658577], [12.252086, 2.570562, 17.140966], [10.26018, 1.382273, 15.473126], [10.245806, 3.744344, 14.159508], [0.310683, 0.183853, 20.880021], [6.261134, 13.305972, 19.657515], [6.26411, 13.336285, 17.139691], [4.273415, 12.142989, 15.47619], [0.302, 0.154018, 14.172937], [4.292477, 0.183415, 20.879114], [10.241567, 13.305129, 19.65261], [10.243152, 13.334062, 17.13483], [8.254782, 12.148844, 15.461651], [4.290929, 0.16364, 14.15276], [8.269841, 0.181015, 20.882479], [14.221766, 13.302364, 19.661542], [14.224281, 13.33287, 17.150124], [12.237753, 12.151884, 15.461498], [8.281113, 0.166532, 14.163134]]}}, "notes_on_the_results": {"warnings": ["One barrier is too near zero for this method to settle the type of alignment."]}, "run_times": ["r²SCAN+rVV10 relaxation of a free sheet in VASP, on 6×6 k-points (12 atoms): 1,991 s on 16 vCPUs (AMD EPYC).", "r²SCAN and HSE06 bands of a free sheet in VASP, on 10×8 k-points (12 atoms): 600 s on 60 vCPUs (AMD EPYC).", "r²SCAN bands of a free sheet with spin–orbit coupling in VASP, on 10×8 k-points (12 atoms): 339 s on 60 vCPUs (AMD EPYC).", "r²SCAN+rVV10 relaxation of a free sheet in VASP, on 8×8 k-points (5 atoms): 721 s on 16 vCPUs (AMD EPYC).", "r²SCAN and HSE06 bands of a free sheet in VASP, on 12×12 k-points (5 atoms): 525 s on 16 vCPUs (Intel Xeon).", "r²SCAN bands of a free sheet with spin–orbit coupling in VASP, on 24×24 k-points (5 atoms): 746 s on 16 vCPUs (AMD EPYC).", "r²SCAN+rVV10 search for the stack's spacing in VASP, on 2×2 k-points (132 atoms): 2,793 s on 60 vCPUs (Intel Xeon).", "r²SCAN+rVV10 relaxation of the stack in VASP, on 2×2 k-points, 3 runs (132 atoms): 4,004 to 4,793 s each on 60 vCPUs (AMD EPYC, Intel Xeon).", "r²SCAN+rVV10 energy and dipole of the stack in VASP, on 2×2 k-points (132 atoms): 2,060 s on 60 vCPUs (AMD EPYC).", "r²SCAN+rVV10 energy and dipole of the stack's lower sheet in VASP, on 2×2 k-points (72 atoms): 1,386 s on 60 vCPUs (AMD EPYC).", "r²SCAN+rVV10 energy and dipole of the stack's upper sheet in VASP, on 2×2 k-points (60 atoms): 1,257 s on 60 vCPUs (AMD EPYC)."]}